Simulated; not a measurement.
{"material": "amorphous SiO₂/largely crystalline HfO₂ with an oxide layer of Sc, at 3.6×10¹⁴ cations/cm²", "family": "thinner and thicker dipole layers between amorphous silica and largely crystalline hafnia", "design": {"dopant": "Sc", "codopant": null, "share": 50, "cations": 4}, "added_cations_1e14_per_cm2": {"Sc": 3.63}, "method": "Learned potentials made this structure. NEP89 quenched the two films, and PET-MAD relaxed them, and then, with every mass set to 25 u, melted the middle of the stack at 5000 K, held it at 3200 K for 4.5 ps, cooled it to 1400 K in 9 ps and then to 100 K, and relaxed it. r²SCAN at 500 eV (PAW, Γ point, dipole correction) then relaxed it for up to 12 steps, towards 0.12 eV/Å. Atoms tagged 0 stayed where the potentials put them, and those tagged 2 moved as one body. The undoped stacks' and crystalline oxides' values were calculated beforehand in the DFT code, with the same PAW files. A threshold shift is the vacuum step of a blank, which is the same stack with a layer of HfO₂, less this stack's. The blank's layer has as many cations as this one. What HSE06 adds to the blank is taken from a blank with eight. No cell was tested for whether bonds still join the silica to the hafnia.", "check_against_measurements": "At this dose the method failed its check. With La, Al and Y, mean shifts from the blank were 0.165 V off, where predicting no shift gives 0.166, though the three came out in the measured order. From the stack with no layer, which wasn't the check's zero, they were 0.05 V off. The measured values were interpolated or scaled from other doses, and the other elements and quantities are unchecked at this one. Measured with Sc alone, in other stacks: −0.05 V for a whole film of its oxide, with fixed charge taken out (Adachi et al., ECS Transactions 11(4), 157, 2007).", "limits": "There is no silicon channel, gate metal or fixed charge, and the layer was put at the interface by hand. The potentials have no explicit long-range electrostatics. PET-MAD's energies favour large dipoles more than r²SCAN's do, so it probably exaggerates differences between layers. The slab's free faces can set its gap. The melt's height is fixed by an assumed volume for each oxide, which the added thickness mostly repeats.", "note": "This is one small glass. Its step scatters from glass to glass by 0.6 to 1.2 V, depending on the layer, so only the mean of many is a prediction. A state's shares are as the DFT code divides it among the atoms, and another division would give other shares.", "zero_of_the_shifts": "The blank only adds HfO₂ to HfO₂, which should shift nothing, yet its vacuum step lies 0.21 ± 0.05 V from that of the stack with no layer, for an unknown cause. So the zero of these shifts is unsure by about that much, and those from the blank were mostly more negative than the measured ones. This layer's mean shift is negative from the blank and positive from the stack with no layer, so the calculation doesn't show which way it moves a threshold.", "threshold_shift_of_all_cells_V": {"mean": -0.007, "standard_error": 0.067, "cells": 128, "mean_from_the_stack_with_no_layer": 0.206}, "r2SCAN": {"vacuum_step_hafnia_less_silica_eV": -2.67, "slab_gap_eV": 3.778, "highest_filled_state_shares": {"O": 0.95, "Si": 0.04, "Hf": 0.0, "Sc": 0.0}, "lowest_empty_state_shares": {"O": 0.4, "Si": 0.0, "Hf": 0.6, "Sc": 0.01}, "threshold_shift_V": 1.447, "largest_force_left_eV_per_angstrom": 0.103, "dopants": {"Sc": {"effective_coordination_number": 4.75, "oxygen_bond_angstrom": 2.052, "share_of_its_oxygens_on_Si": 0.35, "share_of_its_oxygens_on_Hf": 0.75}}, "Si_O_Si_bridges": 42, "oxygens_on_one_Si": 12, "O_O_bonds": 0}, "structure_from_the_learned_potentials": {"cell_angstrom": [10.5, 10.5, 28.0], "elements": "O O Si O Si O Si O O O O Si O Si O O Si O O O O O O Si O O O O Si O O O Si Si Si O O Si O O Si O Si O O Si Si O O Si O Si Si O Si Si O O O O O O O O O O O Si O O Si Si Hf O O Hf O Hf Hf O O O O O O Hf O Hf O O O O O Hf Hf O Hf Hf O O Hf Hf O O Hf Hf Hf O O Hf O Hf O O O O O O Hf Hf O O O Hf O Hf O O O O O O O O O O O O Hf O O O Hf Hf O Sc Sc O Sc O O O Sc O", "tags": "1110001100010010101011111100111101111010010011000101000010111001101101012222221122122222112122221221112112112121112222121212112111211111211211211111111111", "positions_angstrom": [[6.936, 3.083, 10.709], [3.059, 5.967, 9.994], [10.355, 5.582, 11.769], [10.055, 2.446, 9.161], [4.059, 4.326, 6.211], [10.076, 6.903, 8.003], [2.267, 6.836, 11.064], [7.868, 4.566, 15.23], [9.13, 8.247, 6.124], [6.52, 6.773, 7.966], [8.006, 0.011, 6.056], [4.894, 9.549, 10.592], [5.602, 4.932, 6.145], [1.937, 6.441, 5.903], [1.347, 7.656, 9.961], [5.473, 0.71, 6.794], [4.361, 8.129, 13.193], [7.048, 4.171, 8.198], [7.302, 6.688, 12.022], [9.766, 10.467, 7.909], [8.993, 0.414, 10.37], [5.434, 8.16, 9.963], [5.67, 0.266, 9.838], [4.258, 1.037, 9.332], [5.065, 2.396, 8.95], [9.84, 7.097, 11.567], [3.003, 5.303, 5.365], [2.064, 6.485, 7.528], [8.716, 0.205, 11.941], [3.817, 9.193, 14.304], [2.166, 3.529, 9.642], [0.783, 2.417, 11.517], [3.913, 1.186, 6.638], [8.372, 7.713, 11.448], [6.104, 3.557, 9.405], [5.04, 9.423, 12.229], [9.484, 4.882, 12.912], [9.46, 9.825, 6.419], [4.94, 4.566, 9.899], [7.665, 1.368, 8.251], [1.809, 9.397, 6.161], [8.129, 7.866, 9.852], [6.841, 5.403, 7.143], [6.835, 9.361, 8.17], [8.281, 9.168, 12.159], [0.612, 3.244, 10.145], [6.793, 7.977, 9.025], [0.389, 10.054, 5.635], [3.007, 0.001, 5.928], [6.435, 2.352, 12.076], [3.948, 2.685, 5.919], [3.406, 4.578, 9.3], [1.074, 7.456, 8.364], [0.328, 6.162, 5.598], [9.141, 1.09, 8.925], [9.542, 6.713, 6.476], [5.327, 7.028, 13.802], [3.537, 4.511, 7.692], [4.935, 1.719, 12.062], [8.762, 7.263, 14.62], [10.378, 4.672, 10.411], [3.166, 1.264, 8.083], [1.465, 8.93, 7.723], [0.361, 2.62, 14.173], [3.247, 7.684, 12.053], [2.218, 7.992, 5.399], [10.051, 0.503, 12.798], [10.121, 7.257, 15.479], [8.254, 5.712, 6.363], [3.453, 10.364, 10.273], [6.946, 0.243, 7.3], [0.699, 1.65, 12.947], [9.774, 8.85, 22.197], [2.77, 2.353, 20.629], [8.019, 4.757, 22.624], [8.023, 0.943, 21.109], [9.768, 2.355, 20.626], [4.521, 0.943, 21.112], [6.186, 2.754, 18.611], [8.049, 1.284, 18.907], [2.771, 7.601, 20.612], [1.022, 9.995, 22.629], [7.969, 3.838, 18.612], [8.025, 9.999, 22.63], [9.772, 5.074, 20.81], [6.273, 8.852, 22.201], [6.271, 10.328, 20.82], [1.024, 6.189, 21.092], [6.561, 9.422, 17.267], [7.947, 6.737, 18.907], [4.519, 9.998, 22.635], [1.264, 8.944, 18.459], [9.777, 7.601, 20.61], [2.773, 3.606, 22.21], [6.272, 3.61, 22.205], [8.02, 2.313, 22.581], [2.699, 2.425, 18.444], [9.77, 3.607, 22.208], [9.774, 10.328, 20.814], [0.438, 8.654, 15.736], [0.753, 10.255, 17.066], [7.967, 5.262, 17.174], [4.523, 2.311, 22.586], [4.42, 3.706, 18.821], [6.159, 7.757, 18.388], [1.022, 0.942, 21.108], [9.852, 2.635, 18.489], [2.664, 0.737, 16.972], [1.022, 7.553, 22.568], [8.04, 0.35, 17.071], [1.022, 4.751, 22.626], [1.191, 5.121, 17.211], [2.818, 6.413, 16.987], [6.203, 1.446, 17.107], [6.272, 5.074, 20.804], [8.025, 7.559, 22.563], [6.267, 2.354, 20.625], [2.774, 5.071, 20.812], [2.772, 7.65, 18.532], [8.023, 6.192, 21.09], [1.029, 6.377, 18.911], [4.524, 4.756, 22.626], [9.58, 6.69, 16.985], [2.772, 8.85, 22.2], [0.992, 1.18, 18.959], [4.0, 0.537, 13.403], [1.018, 2.308, 22.582], [4.555, 6.484, 18.98], [9.961, 1.319, 16.944], [6.038, 3.913, 16.816], [6.274, 7.604, 20.611], [2.75, 3.829, 16.882], [1.076, 3.697, 18.756], [7.498, 1.165, 12.407], [2.14, 0.962, 13.248], [7.945, 1.38, 15.329], [4.526, 7.558, 22.563], [4.256, 8.891, 18.007], [4.629, 0.134, 17.037], [2.772, 10.326, 20.816], [0.565, 5.881, 15.247], [4.485, 1.135, 18.869], [4.522, 6.19, 21.091], [6.52, 2.652, 15.222], [9.349, 9.472, 17.715], [9.882, 4.18, 14.672], [7.199, 6.202, 13.845], [1.436, 5.875, 12.077], [9.899, 7.816, 18.612], [9.873, 4.088, 16.914], [6.428, 3.363, 13.354], [6.237, 6.426, 16.942], [4.418, 5.108, 17.34], [4.865, 1.264, 15.056]]}, "structure_after_r2SCAN": {"cell_angstrom": [10.5, 10.5, 28.0], "elements": "O O Si O Si O Si O O O O Si O Si O O Si O O O O O O Si O O O O Si O O O Si Si Si O O Si O O Si O Si O O Si Si O O Si O Si Si O Si Si O O O O O O O O O O O Si O O Si Si Hf O O Hf O Hf Hf O O O O O O Hf O Hf O O O O O Hf Hf O Hf Hf O O Hf Hf O O Hf Hf Hf O O Hf O Hf O O O O O O Hf Hf O O O Hf O Hf O O O O O O O O O O O O Hf O O O Hf Hf O Sc Sc O Sc O O O Sc O", "tags": "1110001100010010101011111100111101111010010011000101000010111001101101012222221122122222112122221221112112112121112222121212112111211111211211211111111111", "positions_angstrom": [[6.894, 3.097, 10.707], [3.022, 5.951, 10.041], [10.261, 5.584, 11.779], [10.055, 2.446, 9.161], [4.059, 4.326, 6.211], [10.076, 6.903, 8.003], [2.179, 6.813, 11.074], [7.554, 4.632, 15.22], [9.13, 8.247, 6.124], [6.52, 6.773, 7.966], [8.006, 0.011, 6.056], [4.878, 9.543, 10.584], [5.602, 4.932, 6.145], [1.937, 6.441, 5.903], [1.284, 7.634, 9.97], [5.473, 0.71, 6.794], [4.225, 8.155, 13.178], [7.048, 4.171, 8.198], [7.186, 6.714, 11.937], [9.766, 10.467, 7.909], [8.966, 0.43, 10.376], [5.431, 8.159, 9.965], [5.668, 0.264, 9.854], [4.261, 1.029, 9.322], [5.061, 2.39, 8.945], [9.76, 7.112, 11.646], [3.003, 5.303, 5.365], [2.064, 6.485, 7.528], [8.624, 0.226, 11.928], [3.666, 9.228, 14.279], [2.12, 3.548, 9.656], [0.666, 2.506, 11.56], [3.913, 1.186, 6.638], [8.304, 7.737, 11.445], [6.082, 3.567, 9.388], [4.962, 9.41, 12.23], [9.351, 4.875, 12.899], [9.46, 9.825, 6.419], [4.912, 4.567, 9.889], [7.665, 1.368, 8.251], [1.809, 9.397, 6.161], [8.138, 7.884, 9.843], [6.841, 5.403, 7.143], [6.835, 9.361, 8.17], [8.178, 9.192, 12.146], [0.56, 3.284, 10.148], [6.793, 7.977, 9.025], [0.389, 10.054, 5.635], [3.007, 0.001, 5.928], [6.34, 2.356, 12.043], [3.948, 2.685, 5.919], [3.373, 4.584, 9.297], [1.074, 7.456, 8.364], [0.328, 6.162, 5.598], [9.141, 1.09, 8.925], [9.542, 6.713, 6.476], [5.159, 7.028, 13.791], [3.537, 4.511, 7.692], [4.836, 1.727, 12.022], [8.487, 7.29, 14.523], [10.298, 4.704, 10.402], [3.166, 1.264, 8.083], [1.465, 8.93, 7.723], [0.191, 2.658, 14.211], [3.117, 7.714, 12.054], [2.218, 7.992, 5.399], [9.928, 0.545, 12.825], [9.784, 7.301, 15.455], [8.254, 5.712, 6.363], [3.439, 10.356, 10.263], [6.946, 0.243, 7.3], [0.553, 1.712, 12.964], [9.378, 8.956, 22.185], [2.374, 2.459, 20.616], [7.623, 4.863, 22.612], [7.626, 1.048, 21.097], [9.372, 2.461, 20.614], [4.125, 1.048, 21.1], [5.806, 2.838, 18.594], [7.659, 1.371, 18.9], [2.374, 7.706, 20.6], [0.626, 10.1, 22.617], [7.588, 3.93, 18.612], [7.629, 10.105, 22.618], [9.376, 5.179, 20.797], [5.876, 8.957, 22.189], [5.874, 10.433, 20.808], [0.628, 6.294, 21.08], [6.18, 9.523, 17.273], [7.559, 6.822, 18.9], [4.122, 10.104, 22.623], [0.878, 9.03, 18.457], [9.381, 7.707, 20.597], [2.376, 3.712, 22.198], [5.875, 3.715, 22.193], [7.624, 2.419, 22.569], [2.323, 2.495, 18.429], [9.374, 3.713, 22.196], [9.377, 10.433, 20.801], [0.091, 8.696, 15.767], [0.381, 10.336, 17.062], [7.582, 5.337, 17.154], [4.127, 2.417, 22.573], [4.043, 3.797, 18.811], [5.765, 7.843, 18.362], [0.626, 1.048, 21.096], [9.476, 2.728, 18.484], [2.298, 0.814, 16.968], [0.626, 7.658, 22.556], [7.666, 0.448, 17.066], [0.626, 4.857, 22.613], [0.83, 5.193, 17.222], [2.443, 6.488, 16.992], [5.833, 1.54, 17.085], [5.876, 5.18, 20.792], [7.629, 7.664, 22.551], [5.871, 2.459, 20.613], [2.378, 5.177, 20.799], [2.39, 7.744, 18.515], [7.626, 6.297, 21.078], [0.634, 6.468, 18.896], [4.127, 4.861, 22.614], [9.156, 6.776, 16.943], [2.376, 8.955, 22.188], [0.613, 1.264, 18.956], [3.836, 0.547, 13.32], [0.622, 2.414, 22.57], [4.164, 6.58, 18.973], [9.591, 1.405, 16.957], [5.686, 4.007, 16.808], [5.878, 7.71, 20.599], [2.372, 3.893, 16.886], [0.704, 3.776, 18.767], [7.399, 1.18, 12.394], [1.993, 1.018, 13.244], [7.622, 1.523, 15.343], [4.129, 7.664, 22.551], [3.867, 8.966, 17.942], [4.27, 0.22, 16.99], [2.376, 10.432, 20.804], [0.222, 5.916, 15.284], [4.114, 1.221, 18.851], [4.126, 6.296, 21.078], [6.182, 2.754, 15.19], [8.967, 9.564, 17.707], [9.588, 4.161, 14.674], [6.987, 6.172, 13.73], [1.346, 5.857, 12.097], [9.506, 7.893, 18.58], [9.502, 4.161, 16.93], [6.273, 3.394, 13.307], [5.85, 6.517, 16.943], [4.044, 5.187, 17.328], [4.573, 1.32, 15.006]]}, "run_times": ["melt and quench of 2 cells with the learned potential PET-MAD, 64 runs (154 atoms): 1,883 to 4,346 s each on 4 vCPUs (AMD EPYC, Intel Xeon).", "r²SCAN relaxation, 128 runs (154 atoms): 101 to 874 s each on 16 vCPUs (AMD EPYC, Intel Xeon).", "HSE06 single point, 4 runs (154 atoms): 328 to 434 s each on 16 vCPUs (AMD EPYC)."]}